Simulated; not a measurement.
{"title": "Selective deposition: binding and first reactions of Ru(dmbd)(CO)₃ [tricarbonyl(2,3-dimethylbutadiene)ruthenium] on amorphous Si₃N₄ with 4.3 F and 4.3 NH per nm²", "notation": "A star marks what is bound to the surface. ·H marks a molecule or ligand that has taken up a hydrogen. dmbd is 2,3-dimethylbutadiene and CO is carbonyl.", "series": [{"series": "Selective deposition: Ru(dmbd)(CO)₃ [tricarbonyl(2,3-dimethylbutadiene)ruthenium] on each surface", "what_changes": "the surface"}, {"series": "Selective deposition: each precursor on amorphous Si₃N₄ with 4.3 F and 4.3 NH per nm²", "what_changes": "the precursor"}], "method": {"slab": "The slab was cut from a glass that learned NEP potentials quenched from the melt, and that r²SCAN+rVV10 relaxed to zero stress. Its lower part is held, and the cut bonds there are capped with H. The learned PET-MAD-S 1.6 annealed both the glass and the slab's top, and r²SCAN+rVV10 then chose among several forms. For this record DFT relaxed all but the 39 held atoms of the slab's 95 (Si₃₁N₄₁H₁₈F₅), in a periodic cell of 10.73 by 10.87 Å at 87° (1.16 nm²) that is 30 Å high.", "dft": "Plane-wave PAW DFT, with a cutoff of 570 eV (around which the plane waves fade out), the Γ point alone, Gaussian smearing of 0.01 eV and a dipole correction. Each gas is one molecule in a box, at the same cutoff. Structures were converged on r²SCAN+rVV10's own forces, to 0.03 eV/Å unless a doubt says otherwise, by our optimiser, in which a learned potential only chooses the next point. Each energy is then a single point with a search for lower electronic states, magnetic ones included. The values in HSE06-D3(BJ), optB88-vdW, rev-vdW-DF2 and ωB97M-V are such single points on r²SCAN+rVV10's structures, and not those methods' own minima or saddles.", "search_for_poses": "Poses of the whole molecule were proposed by the learned potential PET-MAD-S 1.6.0 and another learned potential, from 240 starts and by brief heating. DFT relaxed 6 of the lowest. The bound state is the lowest that stayed whole, of those and of the reactions' own starts, and a lower one may exist.", "search_for_reactions": "The sorts of reaction were chosen by rule, from the molecule's groups and the face's sites. Each was searched with the potential PET-MAD (PET-MAD-S 1.6, learned from r²SCAN without spin), with D3(BJ) added, from many docked starts at a few sites of each kind and from the lowest poses, by climbing from half-made bonds and by driving them. A second search with a learned potential proposed further paths. DFT followed the likeliest paths of the likeliest sorts, going by their tops and by how firmly their products are held. A product is its own path's, where one was joined, and a lower one may lie at another site. A saddle has a negative curvature in DFT, and was followed down on both sides unless its outcome says otherwise. No barrier was searched for between the gas, the bound state and a path's own start. A lower path, or another reaction altogether, may exist.", "warnings": "The optimiser's points go through the program's interface for dynamics, which can warn of a trajectory's energy whenever the search jumps to an unrelated structure. A real change of electronic state at a given structure shows against its single point, and is then listed as a doubt.", "states": "All of these are r²SCAN+rVV10's, unless a key names another method. An atom's number is its place in the cell, and a bonded neighbour is any atom within about 1.3 times the sum of the covalent radii, which at a saddle can be a mere contact. Energies count from the surface before the step, with any arriving gas far away. An imaginary wavenumber is from DFT's curvature along a direction that the optimiser's model gave, so its size is a lower limit. A slab's gap and edges are those of the whole thin slab at its k-points, surface states and underside included, so they aren't the material's own. Where a molecule has no bound empty level, its LUMO is a state of its box. The dipole is the whole cell's, and is positive where its positive end is on top. Lists of vibrations hold the other atoms still, and so can give a smaller imaginary one. Positions are those of the molecule and the atoms that hold it, with the vacuum along +z."}, "known_errors": ["This method's transition states missed our check against measurements: r²SCAN+rVV10 put 18 of 19, mostly of small molecules on silicon and metals, lower against the gas than experiments do, and was off by 0.38 eV on average (76% of their mean size, or 3.7 decades in a rate at 250 °C), and rev-vdW-DF2 by 0.30 eV (59%). A second check judged r²SCAN+rVV10's mean errors by pass marks that we fixed beforehand. Its measurements are mostly of small molecules, and its desorptions mostly of weakly bound ones, near 200 K. The 55 free-energy barriers to desorption from metals were 22% off, mostly too high, which passes, but is no better than guessing one value for all (rev-vdW-DF2 was 30% off, mostly too low, and misses). Without Au and Ag r²SCAN+rVV10's error is 32%, which would miss. The 31 on bare oxides and graphite were 18% off, which passes (rev-vdW-DF2 was 29% off, and misses). The 20 prefactors of desorption were 1.5 decades off, mostly too high, which only just passes, but is no better than guessing one value for all. The 16 free-energy barriers to a first reaction on metals were 26% off, mostly too low, which misses (rev-vdW-DF2 was 26% off, mostly too low, and misses). The 14 free-energy barriers to a layer's decomposition on metals were 51% off, mostly too high, which misses, and is no better than guessing one value for all (rev-vdW-DF2 was 50% off, and misses). The worst was four times too high, in a perfect layer that left its fragments no free site, and 3 more layers gave no value. The 10 chances that a precursor reacts at a collision were 4.2 decades off, too high in 8, which misses, and is no better than guessing one value for all (rev-vdW-DF2 was 4.0 decades off, too high in 8, and misses). About half of those references are our estimates from the dose that saturates a face, whereas the calculation is for its best site. The 12 chances that H₂ or CH₄ reacts at a collision with a metal were 1.6 decades off, too high in 12, which passes (rev-vdW-DF2 was 1.0 decades off, too high in 10, and passes). The 43 full layers' densities were 27% off, which misses. On metals the outcome was right for 42 of 43 molecules that react on heating, and 18 of 27 that leave whole, which misses. Another 5 of its slowest cases hadn't ended. No rate was checked for a precursor of Mo, Ru or Hf, on a native oxide, or for any precursor on a layer.", "In r²SCAN+rVV10, 39 bound states moved by 0.02 eV on average (1% of the binding), and by 0.2 eV at most. The tops of 34 fastest reactions moved by 0.11 eV (11% of the barrier): four were lower by 0.1 to 0.5 eV, and three were higher, the worst by 0.8 and 1.2 eV. Once a slower reaction's top fell by 0.5 eV, which made it the fastest. Both searches share their potentials and their rules for sites, so they can miss the same path.", "Outside the rates, energies are electronic ones, extrapolated to no smearing, with no zero-point, thermal or entropy terms and no spin–orbit coupling. They hold for this slab and coverage, and the slab's size wasn't varied for this case.", "The face is one ideal slab, without steps, defects or impurities other than any that its description names, and it carries one such molecule in each cell.", "These are calculated steps on ideal slabs, and no forecast of whether or where a film grows, even where the methods agree. A rule that we built on such steps called 22 of 50 published cases of selective deposition rightly (44%), where always saying “no selectivity” gets 25.", "The fluorinated Si₃N₄ slab isn't in its lowest form. The values here count from the slab as it was prepared, unless they say otherwise."], "doubts": ["This is one patch of 1.2 nm² of one glass, whose sites differ from each other and from other patches'. Its top has tetrahedra that share an edge, which may be unusually reactive."], "binding": {"value": {"quantity": "adsorption energy, which is negative where it binds. With its sign turned it's the barrier to desorption, if none lies in the way of adsorption", "eV": {"r²SCAN+rVV10": -0.8, "HSE06-D3(BJ)": -0.9, "optB88-vdW": -0.96, "rev-vdW-DF2": -0.69, "ωB97M-V": -0.88}, "agreement": "The slab's 5 methods with dispersion agree on the sign, and span 0.27 eV, or 34% of r²SCAN+rVV10's value."}, "relaxed_poses_above_the_lowest_in_r²SCAN+rVV10_eV": "0.00, 0.03, 0.05, 0.06, 0.34 (it reacted), 0.34 (it reacted). These are the relaxations' own energies, before any search for a lower magnetic state.", "held_by": "1 hydrogen bond between its O and the face's H", "shortest_distances_Å": {"its O to the face's H": 2.23}, "states": {"the surface alone": {"bonded_neighbours_Å": {"H88": "N67 1.01", "F92": "Si62 1.59"}, "bader_charges_e": {"H88": 0.42, "F92": -0.87}, "gap_eV": {"r²SCAN+rVV10": 4.07, "HSE06-D3(BJ)": 4.98}, "band_edges_from_the_vacuum_eV": {"r²SCAN+rVV10": {"highest_filled": -6.24, "lowest_empty": -2.17}, "HSE06-D3(BJ)": {"highest_filled": -6.92, "lowest_empty": -1.94}}, "dipole_e_Å": -0.63}, "the free molecule": {"bonded_neighbours_Å": {"Ru96": "C115 1.91, C113 1.91, C117 1.91, C102 2.20, C97 2.20, C100 2.21, C98 2.21", "H105": "C99 1.09", "O118": "C117 1.14"}, "bader_charges_e": {"Ru96": 0.87, "H105": 0.01, "O118": -1.19}, "homo_lumo_gap_eV": {"r²SCAN+rVV10": 4.22, "HSE06-D3(BJ)": 5.02}}, "the bound molecule": {"bonded_neighbours_Å": {"H88": "N67 1.01", "F92": "Si62 1.59", "Ru96": "C117 1.90, C113 1.91, C115 1.92, C102 2.19, C97 2.20, C98 2.23, C100 2.23", "H105": "C99 1.09", "O118": "C117 1.15"}, "bader_charges_e": {"H88": 0.44, "F92": -0.88, "Ru96": 0.87, "H105": 0.03, "O118": -1.22, "sum over the atoms from the gas": 0.02}, "gap_eV": {"r²SCAN+rVV10": 3.77, "HSE06-D3(BJ)": 4.42}, "dipole_e_Å": -0.7}}, "vibrations": {"method": "r²SCAN+rVV10, harmonic, with imaginary wavenumbers written as negative", "moving_atoms": "C9H10O3Ru", "zero_point_energy_less_the_reactants_eV": 0.02, "wavenumbers_per_cm": [3185, 3178, 3137, 3124, 3098, 3096, 3091, 3091, 3018, 3010, 2096, 2035, 2004, 1515, 1506, 1492, 1486, 1470, 1466, 1440, 1403, 1399, 1350, 1276, 1206, 1045, 1042, 1025, 1008, 1000, 942, 930, 924, 849, 817, 730, 624, 589, 564, 540, 518, 517, 488, 483, 471, 457, 455, 444, 442, 403, 394, 368, 342, 200, 199, 166, 156, 108, 97, 84, 83, 73, 70, 49, 40, 35, 26, 22, 19]}, "positions_Å": "Si62 6.47 1.74 12.48; N67 5.27 9.27 12.62; H88 5.51 9.14 13.60; F92 6.33 2.77 13.68; Ru96 4.68 6.50 16.78; C97 4.70 5.49 14.83; C98 3.89 4.70 15.73; C99 4.22 3.27 16.01; C100 2.80 5.38 16.34; C101 1.87 4.72 17.30; C102 2.65 6.77 15.99; H103 5.63 5.04 14.49; H104 4.22 6.13 14.10; H105 5.28 3.08 15.87; H106 3.93 2.97 17.02; H107 3.67 2.63 15.31; H108 2.37 3.99 17.94; H109 1.09 4.20 16.74; H110 1.38 5.46 17.94; H111 1.92 7.33 16.57; H112 2.74 7.06 14.95; C113 6.36 5.72 17.27; O114 7.37 5.23 17.51; C115 4.19 6.93 18.58; O116 3.87 7.18 19.65; C117 5.30 8.20 16.22; O118 5.62 9.24 15.83"}, "reactions": [{"sort": "loss of its CO to the gas", "equation": "Ru(dmbd)(CO)₃ → Ru(dmbd)(CO)₂* + CO", "outcome": "DFT joined no sound path from the reactants to the product. A proposed top converged to a saddle, which wasn't followed down.", "doubts": ["Some of these results are doubtful; see the notes after them."], "values": [{"quantity": "barrier, from the bound molecule to the highest saddle", "eV": {"r²SCAN+rVV10": 1.77, "HSE06-D3(BJ)": 1.77, "optB88-vdW": 1.71, "rev-vdW-DF2": 1.77, "ωB97M-V": 1.55}, "agreement": "The slab's 5 methods with dispersion span 0.22 eV, or 12% of r²SCAN+rVV10's value."}, {"quantity": "energy of the highest saddle, from the reactants apart", "eV": {"r²SCAN+rVV10": 0.97, "HSE06-D3(BJ)": 0.86, "optB88-vdW": 0.75, "rev-vdW-DF2": 1.08, "ωB97M-V": 0.67}, "agreement": "The slab's 5 methods with dispersion agree on the sign, and span 0.41 eV, or 42% of r²SCAN+rVV10's value."}, {"quantity": "reaction energy with the by-product in the gas, from the reactants apart", "eV": {"r²SCAN+rVV10": 0.74, "HSE06-D3(BJ)": 0.58, "optB88-vdW": 0.57, "rev-vdW-DF2": 0.83, "ωB97M-V": 0.4}, "agreement": "The slab's 5 methods with dispersion agree on the sign, and span 0.43 eV, or 58% of r²SCAN+rVV10's value."}], "states": [{"state": "the saddle", "lengths_Å": {"Ru96–N70": 2.9, "Ru96–C113": 3.05}, "imaginary_wavenumber_per_cm": 29, "bonded_neighbours_Å": {"N70": "Si69 1.76, Si71 1.79, Si60 1.81", "Ru96": "C117 1.86, C115 1.89, C102 2.09, C97 2.22, C100 2.24, C98 2.32", "C113": "O114 1.13"}, "bader_charges_e": {"N70": -2.35, "Ru96": 0.8, "C113": 1.16}, "gap_eV": {"r²SCAN+rVV10": 2.64, "HSE06-D3(BJ)": 3.47}, "dipole_e_Å": -0.36}, {"state": "the surface after the step", "is": "a minimum", "lengths_Å": {"Ru96–N72": 2.3}, "bonded_neighbours_Å": {"N72": "H90 1.02, Si69 1.77, Si59 1.78, Ru96 2.30", "Ru96": "C113 1.86, C117 1.88, C97 2.13, C102 2.20, C98 2.21, C100 2.23, N72 2.30"}, "bader_charges_e": {"N72": -1.9, "Ru96": 0.85}, "gap_eV": {"r²SCAN+rVV10": 2.63, "HSE06-D3(BJ)": 3.34}, "band_edges_from_the_vacuum_eV": {"r²SCAN+rVV10": {"highest_filled": -5.33, "lowest_empty": -2.71}, "HSE06-D3(BJ)": {"highest_filled": -5.83, "lowest_empty": -2.49}}, "dipole_e_Å": -0.98}], "vibrations_at_its_top": {"method": "r²SCAN+rVV10, harmonic, with imaginary wavenumbers written as negative", "moving_atoms": "C9H10O3Ru", "zero_point_energy_less_the_reactants_eV": -0.03, "wavenumbers_per_cm": [3165, 3153, 3145, 3134, 3102, 3095, 3086, 3075, 3026, 3016, 2145, 2040, 1967, 1525, 1506, 1492, 1482, 1474, 1466, 1451, 1404, 1395, 1345, 1265, 1201, 1055, 1039, 1032, 1018, 999, 995, 936, 917, 867, 760, 727, 624, 573, 567, 543, 536, 511, 484, 472, 465, 423, 417, 408, 349, 326, 243, 199, 195, 177, 165, 149, 119, 107, 102, 86, 83, 76, 66, 55, 46, 43, 33, 27, -50]}, "positions_Å": {"the saddle": "Si60 4.38 10.70 12.26; Si69 2.13 9.34 12.91; N70 2.95 10.84 13.35; Si71 1.86 12.25 13.20; Ru96 3.82 9.98 15.98; C97 6.02 9.72 15.91; C98 5.81 10.82 16.82; C99 6.55 12.10 16.60; C100 4.86 10.64 17.85; C101 4.48 11.69 18.85; C102 4.27 9.32 17.91; H103 6.64 9.95 15.05; H104 6.20 8.73 16.30; H105 6.59 12.37 15.54; H106 6.15 12.95 17.15; H107 7.59 11.95 16.93; H108 4.56 12.71 18.46; H109 5.13 11.62 19.73; H110 3.46 11.53 19.19; H111 3.45 9.19 18.60; H112 4.93 8.45 17.87; C113 3.89 13.01 15.60; O114 3.60 13.82 16.34; C115 2.04 10.34 16.50; O116 0.98 10.50 16.91; C117 3.52 8.24 15.39; O118 3.47 7.08 15.32", "the surface after the step": "Si60 4.36 10.71 12.28; Si69 2.14 9.34 12.88; N70 2.91 10.84 13.33; Si71 1.86 12.27 13.22; N72 0.93 8.58 13.92; Ru96 0.47 9.36 16.03; C97 -0.24 9.35 18.04; C98 -1.03 8.37 17.32; C99 -2.53 8.49 17.25; C100 -0.29 7.36 16.68; C101 -0.93 6.30 15.83; C102 1.15 7.41 16.81; H103 -0.77 10.22 18.41; H104 0.53 9.01 18.72; H105 -2.98 7.90 18.06; H106 -2.83 9.52 17.40; H107 -2.94 8.14 16.31; H108 -1.90 6.62 15.44; H109 -1.09 5.40 16.42; H110 -0.28 6.01 15.00; H111 1.71 6.71 16.19; H112 1.59 7.56 17.79; C113 -0.67 10.78 15.63; O114 -1.47 11.62 15.52; C117 2.05 10.33 16.36; O118 2.97 10.91 16.74"}, "notes_on_the_results": {"doubts": ["Its saddle is DFT's version of a proposed path's top, and wasn't joined to the reactants and the product, so a higher one may lie on the way."]}}, {"sort": "addition of the face's N–H to its dmbd ligand and its Ru", "equation": "N–H* + Ru(dmbd)(CO)₃ → N–Ru(CO)₃(dmbd·H)*", "reacting_bonds": {"where_the_path's_search_began": "at an NH bonded to two Si, with that group's own hydrogen", "bonds_to_form": ["H90–C97", "Ru96–N72"], "bonds_to_break": ["N72–H90"], "bonds_free_to_break_or_stay": ["Ru96–C97"]}, "outcome": "Two saddles were found on the path.", "values": [{"quantity": "barrier, from the bound molecule to the highest saddle", "eV": {"r²SCAN+rVV10": 1.89, "HSE06-D3(BJ)": 2.14, "optB88-vdW": 1.92, "rev-vdW-DF2": 1.89, "ωB97M-V": 2.34}, "agreement": "The slab's 5 methods with dispersion span 0.45 eV, or 24% of r²SCAN+rVV10's value."}, {"quantity": "energy of the highest saddle, from the reactants apart", "eV": {"r²SCAN+rVV10": 1.09, "HSE06-D3(BJ)": 1.23, "optB88-vdW": 0.96, "rev-vdW-DF2": 1.2, "ωB97M-V": 1.46}, "agreement": "The slab's 5 methods with dispersion agree on the sign, and span 0.50 eV, or 46% of r²SCAN+rVV10's value."}, {"quantity": "reaction energy with all the products on the surface, from the reactants apart", "eV": {"r²SCAN+rVV10": -0.15, "HSE06-D3(BJ)": -0.18, "optB88-vdW": -0.31, "rev-vdW-DF2": -0.02, "ωB97M-V": -0.24}, "agreement": "The slab's 5 methods with dispersion agree on the sign, and span 0.29 eV, or 193% of r²SCAN+rVV10's value."}], "states": [{"state": "saddle 2", "is": "a saddle", "energy_eV": 1.09, "lengths_Å": {"H90–C97": 1.38, "Ru96–N72": 2.28, "N72–H90": 1.31, "Ru96–C97": 3.3}, "angles_deg": {"N72–H90–C97": 164, "Ru96–C97–H90": 51, "H90–N72–Ru96": 91, "C97–Ru96–N72": 53}, "imaginary_wavenumber_per_cm": 1237, "bonded_neighbours_Å": {"N72": "H90 1.31, Si69 1.77, Si59 1.79, Ru96 2.28", "H90": "N72 1.31, C97 1.38", "Ru96": "C115 1.85, C117 1.90, C113 1.94, C102 2.20, C100 2.27, N72 2.28", "C97": "H104 1.08, H103 1.08, H90 1.38, C98 1.40"}, "bader_charges_e": {"N72": -1.99, "H90": 0.36, "Ru96": 0.92, "C97": -0.14, "sum over the atoms from the gas": 0.11}, "gap_eV": {"r²SCAN+rVV10": 2.62, "HSE06-D3(BJ)": 3.35}, "dipole_e_Å": -0.52, "other_bonds_since_the_reactants": "Ru96–C98 parted"}, {"state": "the path's end", "is": "a minimum", "energy_eV": -0.15, "lengths_Å": {"H90–C97": 1.08, "Ru96–N72": 2.16, "N72–H90": 2.52, "Ru96–C97": 3.15}, "bonded_neighbours_Å": {"N72": "Si69 1.71, Si59 1.73, Ru96 2.16", "H90": "C97 1.08", "Ru96": "C115 1.87, C117 1.92, C113 1.94, C102 2.24, C100 2.28, C98 2.32, N72 2.16", "C97": "H90 1.08, H103 1.09, H104 1.10, C98 1.50"}, "bader_charges_e": {"N72": -2.12, "H90": 0.06, "Ru96": 1.04, "C97": 0.06, "sum over the atoms from the gas": 0.56}, "gap_eV": {"r²SCAN+rVV10": 3.03, "HSE06-D3(BJ)": 4.05}, "dipole_e_Å": -0.1}]}, {"sort": "a reaction in which the face's Si–N bond parts", "equation": "Ru(dmbd)(CO)₃ → RuC₉H₁₀O₃*, with new covalent bonds", "reacting_bonds": {"where_the_path's_search_began": "as in a pose that reacted while it was relaxed", "bonds_to_form": ["O116–Si69", "C115–N72"], "bonds_to_break": ["Si69–N72"]}, "outcome": "One saddle was found on the path.", "values": [{"quantity": "barrier, from the bound molecule to the highest saddle", "eV": {"r²SCAN+rVV10": 2.05, "HSE06-D3(BJ)": 2.17, "optB88-vdW": 2.06, "rev-vdW-DF2": 1.95, "ωB97M-V": 2.33}, "agreement": "The slab's 5 methods with dispersion span 0.38 eV, or 19% of r²SCAN+rVV10's value."}, {"quantity": "energy of the highest saddle, from the reactants apart", "eV": {"r²SCAN+rVV10": 1.25, "HSE06-D3(BJ)": 1.26, "optB88-vdW": 1.09, "rev-vdW-DF2": 1.26, "ωB97M-V": 1.45}, "agreement": "The slab's 5 methods with dispersion agree on the sign, and span 0.36 eV, or 29% of r²SCAN+rVV10's value."}, {"quantity": "reaction energy with all the products on the surface, from the reactants apart", "eV": {"r²SCAN+rVV10": -0.46, "HSE06-D3(BJ)": -0.52, "optB88-vdW": -0.51, "rev-vdW-DF2": -0.28, "ωB97M-V": -0.32}, "agreement": "The slab's 5 methods with dispersion agree on the sign, and span 0.24 eV, or 52% of r²SCAN+rVV10's value."}], "states": [{"state": "the saddle", "is": "a saddle", "energy_eV": 1.25, "lengths_Å": {"O116–Si69": 1.93, "C115–N72": 1.75, "Si69–N72": 1.86}, "angles_deg": {"N72–Si69–O116": 73, "Si69–N72–C115": 87}, "imaginary_wavenumber_per_cm": 278, "bonded_neighbours_Å": {"Si69": "N57 1.79, N70 1.79, N50 1.80, N72 1.86, O116 1.93, Si59 2.53", "N72": "H90 1.02, C115 1.75, Si59 1.79, Si69 1.86", "C115": "O116 1.25, N72 1.75, Ru96 1.94", "O116": "C115 1.25, Si69 1.93"}, "bader_charges_e": {"Si69": 3.2, "N72": -1.71, "C115": 0.86, "O116": -1.35, "sum over the atoms from the gas": -0.34}, "gap_eV": {"r²SCAN+rVV10": 3.26, "HSE06-D3(BJ)": 3.88}, "dipole_e_Å": -0.82}, {"state": "the path's end", "is": "a minimum", "energy_eV": -0.46, "lengths_Å": {"O116–Si69": 1.65, "C115–N72": 1.36, "Si69–N72": 2.99}, "bonded_neighbours_Å": {"Si69": "O116 1.65, N50 1.72, N70 1.74, N57 1.77", "N72": "H90 1.01, C115 1.36, Si59 1.75", "C115": "O116 1.34, N72 1.36, Ru96 2.00", "O116": "C115 1.34, Si69 1.65"}, "bader_charges_e": {"Si69": 3.22, "N72": -1.61, "C115": 1.02, "O116": -1.45, "sum over the atoms from the gas": -0.45}, "gap_eV": {"r²SCAN+rVV10": 2.39, "HSE06-D3(BJ)": 2.96}, "dipole_e_Å": -1.33}]}], "rates": {"about": "Rates are by transition-state theory, from each named method's energies on r²SCAN+rVV10's structures, with a value for each temperature. The spread is the range of the methods' logarithms. rev-vdW-DF2 and optB88-vdW are close kin, so their agreement shows little. Gases are ideal, with their translation, rigid rotation, symmetry number and spin. Calculated vibrations are r²SCAN+rVV10's harmonic ones, of the whole molecule and of the surface's light atoms that it engages. A small imaginary one counts as real, and any under 50 cm⁻¹ is raised to that. Estimated vibrations come from a rule of ours, which turns a gas's rigid motions into soft vibrations and is fitted to calculated ones, so their prefactors are only typical ones. On 919 calculated states, most of them outside that fit, it misses the free energy's thermal part by 12% on average (about 13-fold in a rate at 280 °C), and by far more with bulky ligands, so it's shifted to match a like calculated state where there is one. Every site is taken to cover 0.2 nm², to match the calculated one, to ignore its neighbours and to trap each molecule that strikes it while it's empty. Desorption follows from that by detailed balance. “At once” marks a constant over kT/h, about 10¹³ s⁻¹, where this theory fails and no spread is given. A reaction's rate is how fast an unreacted site is converted for good, if that were its only reaction. A product can fall back until its by-product leaves, or until a further step uses it up, which is assumed to take a second. Only the time that a site spends unreacted is counted, so a rate can exceed that step's. The rate includes the wait for a molecule, so it can't exceed the collisions, and methods that all reach that limit may still differ on the barrier. Tunnelling, other conformers and a weakly bound molecule's free gliding are left out, so the spread isn't the whole error. These are single steps on an ideal face, and not rates of growth.", "celsius": [150, 250, 350, 450], "gas_pressure_Pa": 10, "log10_collisions_with_a_site_per_second": [4.2, 4.1, 4.1, 4.1], "the_whole_molecule": {"vibrations": "calculated", "entropy_of_adsorption_J_per_mol_K_at_250_C_and_1_bar": -191, "desorption": {"log10_prefactor_per_second_at_250_C": 17.9, "arrhenius_activation_energy_eV_at_250_C": {"r²SCAN+rVV10": 0.69, "rev-vdW-DF2": 0.58, "optB88-vdW": 0.85, "HSE06-D3(BJ)": 0.79, "ωB97M-V": 0.77}, "log10_rate_constant_per_second": {"r²SCAN+rVV10": [9.7, 11.3, 12.4, 13.1], "rev-vdW-DF2": [11.0, 12.4, "at once", "at once"], "optB88-vdW": [7.8, 9.7, 11.0, 12.0], "HSE06-D3(BJ)": [8.5, 10.3, 11.5, 12.4], "ωB97M-V": [8.8, 10.5, 11.7, 12.5], "spread": [3.2, 2.7, null, null]}}, "log10_share_of_sites_taken_if_it_did_not_react": {"r²SCAN+rVV10": [-5.5, -7.2, -8.3, -9.0], "rev-vdW-DF2": [-6.8, -8.2, -9.1, -9.8], "optB88-vdW": [-3.6, -5.6, -6.9, -7.9], "HSE06-D3(BJ)": [-4.3, -6.1, -7.4, -8.3], "ωB97M-V": [-4.6, -6.4, -7.6, -8.4], "spread": [3.2, 2.6, 2.2, 1.9]}}, "reactions": [{"equation": "Ru(dmbd)(CO)₃ → Ru(dmbd)(CO)₂* + CO", "vibrations": "calculated", "over_its_transition_state_from_the_bound_molecule": {"log10_prefactor_per_second_at_250_C": 13.4, "arrhenius_activation_energy_eV_at_250_C": {"r²SCAN+rVV10": 1.75, "rev-vdW-DF2": 1.76, "optB88-vdW": 1.7, "HSE06-D3(BJ)": 1.75, "ωB97M-V": 1.54}, "log10_rate_constant_per_second": {"r²SCAN+rVV10": [-7.5, -3.5, -0.8, 1.2], "rev-vdW-DF2": [-7.5, -3.5, -0.8, 1.1], "optB88-vdW": [-6.8, -3.0, -0.3, 1.6], "HSE06-D3(BJ)": [-7.5, -3.5, -0.8, 1.2], "ωB97M-V": [-4.9, -1.4, 1.0, 2.7], "spread": [2.6, 2.1, 1.8, 1.6]}}, "log10_chance_that_a_colliding_molecule_reacts_before_it_leaves": {"r²SCAN+rVV10": [-17.2, -14.8, -13.1, -11.9], "rev-vdW-DF2": [-18.6, -15.9, -14.1, -12.7], "optB88-vdW": [-14.6, -12.7, -11.4, -10.4], "HSE06-D3(BJ)": [-15.9, -13.8, -12.3, -11.2], "ωB97M-V": [-13.7, -11.9, -10.7, -9.8], "spread": [4.9, 4.0, 3.4, 2.9]}, "log10_rate_per_site_per_second_if_it_were_the_only_reaction": {"r²SCAN+rVV10": [-13.0, -10.7, -9.0, -7.8], "rev-vdW-DF2": [-14.4, -11.7, -9.9, -8.6], "optB88-vdW": [-10.4, -8.5, -7.3, -6.3], "HSE06-D3(BJ)": [-11.8, -9.6, -8.2, -7.1], "ωB97M-V": [-9.5, -7.8, -6.6, -5.8], "spread": [4.9, 3.9, 3.3, 2.8]}}, {"equation": "N–H* + Ru(dmbd)(CO)₃ → N–Ru(CO)₃(dmbd·H)*", "note": "By r²SCAN+rVV10 at 250 °C its product mostly falls back, so its rate rests on the assumed further step, and would be higher if that is quicker.", "vibrations": "calculated and estimated", "over_its_transition_state_from_the_bound_molecule": {"log10_prefactor_per_second_at_250_C": 11.7, "log10_rate_constant_per_second": {"r²SCAN+rVV10": [-9.4, -5.3, -2.6, -0.6], "rev-vdW-DF2": [-9.3, -5.3, -2.6, -0.6], "optB88-vdW": [-9.7, -5.7, -2.9, -0.8], "HSE06-D3(BJ)": [-12.3, -7.7, -4.6, -2.3], "ωB97M-V": [-14.7, -9.6, -6.2, -3.7], "spread": [5.4, 4.3, 3.6, 3.1]}}, "log10_rate_per_site_per_second_if_it_were_the_only_reaction": {"r²SCAN+rVV10": [-14.9, -13.7, -13.9, -14.1], "rev-vdW-DF2": [-16.2, -14.9, -15.0, -15.0], "optB88-vdW": [-13.3, -12.2, -12.7, -13.0], "HSE06-D3(BJ)": [-16.6, -14.0, -13.8, -13.9], "ωB97M-V": [-19.2, -16.0, -13.9, -13.6], "spread": [5.9, 3.8, 2.3, 2.0]}}, {"equation": "Ru(dmbd)(CO)₃ → RuC₉H₁₀O₃*, with new covalent bonds", "note": "By r²SCAN+rVV10 at 450 °C its product mostly falls back, so its rate rests on the assumed further step, and would be higher if that is quicker.", "vibrations": "calculated and estimated", "over_its_transition_state_from_the_bound_molecule": {"log10_prefactor_per_second_at_250_C": 11.4, "log10_rate_constant_per_second": {"r²SCAN+rVV10": [-12.6, -8.0, -4.9, -2.7], "rev-vdW-DF2": [-11.5, -7.2, -4.2, -2.0], "optB88-vdW": [-12.8, -8.1, -5.0, -2.7], "HSE06-D3(BJ)": [-14.1, -9.2, -5.9, -3.5], "ωB97M-V": [-16.0, -10.7, -7.2, -4.6], "spread": [4.5, 3.5, 3.0, 2.6]}}, "log10_rate_per_site_per_second_if_it_were_the_only_reaction": {"r²SCAN+rVV10": [-18.2, -15.2, -13.2, -12.6], "rev-vdW-DF2": [-18.4, -15.4, -13.7, -13.8], "optB88-vdW": [-16.3, -13.7, -12.1, -12.2], "HSE06-D3(BJ)": [-18.3, -15.3, -13.3, -12.3], "ωB97M-V": [-20.5, -17.1, -14.8, -13.7], "spread": [4.2, 3.4, 2.7, 1.6]}}]}, "run_times": ["placing of the adsorbate's starts, by geometry alone: 5 s on 4 vCPUs (AMD EPYC).", "relaxations with a learned potential, and not DFT, 2 runs (118 atoms): 2 to 55 s each on one shared H100.", "anneals by molecular dynamics, and relaxations with a learned potential, and not DFT, 5 runs (116 to 118 atoms): 39 to 70 s each on one shared H100.", "search for poses with the learned potential PET-MAD-S 1.6.0 and D3 (118 atoms): 1,294 s on 16 vCPUs (Intel Xeon).", "r²SCAN+rVV10 relaxation, with the learned potential PET-MAD choosing the steps, 17 runs (95 to 118 atoms): 31 to 281 s each on 16 vCPUs (AMD EPYC, Intel Xeon).", "r²SCAN+rVV10 single point, with a search for lower electronic states, 25 runs (95 to 118 atoms): 53 to 381 s each on 16 vCPUs (AMD EPYC, Intel Xeon).", "r²SCAN+rVV10 relaxation of a molecule in the DFT code, with the learned potential PET-MAD choosing the steps (23 atoms): 41 s on 16 vCPUs (AMD EPYC).", "r²SCAN+rVV10 single point of a molecule in the DFT code, with a search for lower electronic states (23 atoms): 57 s on 16 vCPUs (Intel Xeon).", "search for the step's paths with the learned potential PET-MAD and D3(BJ), 2 runs (118 atoms): 4,777 to 4,878 s each on 16 vCPUs (AMD EPYC, Intel Xeon).", "first guesses at the step's saddles with the learned potential PET-MAD and D3(BJ), 2 runs (118 atoms): 418 to 601 s each on 16 vCPUs (Intel Xeon).", "searches for saddles and their ends with a learned potential, and not DFT, 6 runs (118 atoms): 24 to 358 s each on one shared H100.", "turning groups about their bonds, with no energies, 2 runs: 2 to 3 s each on 4 vCPUs (AMD EPYC, Intel Xeon).", "checks of the proposed structures with the learned potential PET-MAD and D3(BJ), 2 runs (118 atoms): 206 to 364 s each on 8 vCPUs (Intel Xeon).", "r²SCAN+rVV10 search for saddles and their ends in the DFT code, with the learned potential PET-MAD choosing the steps, 3 runs (118 atoms): 482 to 5,669 s each on 32 vCPUs (AMD EPYC, Intel Xeon).", "search for the lowest product with the learned potential PET-MAD and D3(BJ) (118 atoms): 655 s on 16 vCPUs (AMD EPYC).", "r²SCAN+rVV10 relaxation of a molecule in the DFT code, with the learned potential PET-MAD choosing the steps (2 atoms): 37 s on 8 vCPUs (Intel Xeon).", "r²SCAN+rVV10 single point of a molecule in the DFT code, with a search for lower electronic states (2 atoms): 19 s on 8 vCPUs (Intel Xeon).", "r²SCAN+rVV10 search near a path's top in the DFT code, with the learned potential PET-MAD choosing the steps, 2 runs (118 atoms): 146 to 470 s each on 16 vCPUs (AMD EPYC, Intel Xeon).", "rev-vdW-DF2 single point, with a search for lower electronic states, 4 runs (95 to 118 atoms): 44 to 125 s each on 16 vCPUs (AMD EPYC, Intel Xeon).", "optB88-vdW single point, with a search for lower electronic states, 4 runs (95 to 118 atoms): 45 to 60 s each on 16 vCPUs (AMD EPYC).", "HSE06-D3(BJ) single point, with a search for lower electronic states, 4 runs (95 to 118 atoms): 106 to 615 s each on 16 vCPUs (AMD EPYC, Intel Xeon).", "ωB97M-V single point, with a search for lower electronic states, 4 runs (95 to 118 atoms): 602 to 911 s each on 16 vCPUs (AMD EPYC, Intel Xeon).", "rev-vdW-DF2 single point of a molecule in the DFT code, with a search for lower electronic states (23 atoms): 33 s on 16 vCPUs (Intel Xeon).", "optB88-vdW single point of a molecule in the DFT code, with a search for lower electronic states (23 atoms): 117 s on 16 vCPUs (Intel Xeon).", "HSE06-D3(BJ) single point of a molecule in the DFT code, with a search for lower electronic states (23 atoms): 132 s on 16 vCPUs (AMD EPYC).", "ωB97M-V single point of a molecule in the DFT code, with a search for lower electronic states (23 atoms): 105 s on 16 vCPUs (AMD EPYC).", "rev-vdW-DF2 single point of a molecule in the DFT code, with a search for lower electronic states (2 atoms): 19 s on 8 vCPUs (Intel Xeon).", "optB88-vdW single point of a molecule in the DFT code, with a search for lower electronic states (2 atoms): 22 s on 8 vCPUs (Intel Xeon).", "HSE06-D3(BJ) single point of a molecule in the DFT code, with a search for lower electronic states (2 atoms): 19 s on 8 vCPUs (Intel Xeon).", "ωB97M-V single point of a molecule in the DFT code, with a search for lower electronic states (2 atoms): 62 s on 8 vCPUs (Intel Xeon).", "r²SCAN+rVV10 search for saddles and their ends in the DFT code, with the learned potential PET-MAD choosing the steps, 5 runs (118 atoms): 617 to 4,482 s each on 16 vCPUs (AMD EPYC, Intel Xeon).", "rev-vdW-DF2 single points on 3 structures in the DFT code, with a search for lower electronic states, 2 runs (118 atoms): 117 to 137 s each on 16 vCPUs (AMD EPYC).", "optB88-vdW single points on 3 structures in the DFT code, with a search for lower electronic states, 2 runs (118 atoms): 130 to 313 s each on 16 vCPUs (AMD EPYC, Intel Xeon).", "HSE06-D3(BJ) single points on 3 structures in the DFT code, with a search for lower electronic states, 2 runs (118 atoms): 644 to 1,149 s each on 16 vCPUs (Intel Xeon).", "ωB97M-V single points on 3 structures in the DFT code, with a search for lower electronic states, 2 runs (118 atoms): 6,437 to 6,483 s each on 16 vCPUs (Intel Xeon).", "rev-vdW-DF2 single points on 4 structures in the DFT code, with a search for lower electronic states (118 atoms): 1,216 s on 16 vCPUs (Intel Xeon).", "optB88-vdW single points on 4 structures in the DFT code, with a search for lower electronic states (118 atoms): 205 s on 16 vCPUs (AMD EPYC).", "HSE06-D3(BJ) single points on 4 structures in the DFT code, with a search for lower electronic states (118 atoms): 1,064 s on 16 vCPUs (AMD EPYC).", "ωB97M-V single points on 4 structures in the DFT code, with a search for lower electronic states (118 atoms): 3,974 s on 16 vCPUs (AMD EPYC).", "r²SCAN+rVV10 force constants by finite differences in the DFT code, 14 runs (23 to 118 atoms): 127 to 2,214 s each on 16 vCPUs (AMD EPYC, Intel Xeon).", "r²SCAN+rVV10 force constants by finite differences in the DFT code (2 atoms): 79 s on 8 vCPUs (Intel Xeon)."]}